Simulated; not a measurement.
{"formula": "Co3Al3Si4", "space_group": "Im-3m", "property": "electric field gradients and quadrupole couplings", "method": {"name": "r²SCAN", "program": "dft", "known_error": "In our tests on 74 crystals, 83 quadrupole couplings of various elements lay typically 10% from the measured ones, and within 25% four times in five, though small ones can be far off."}, "notes": ["The gradients are for atoms at rest. Vzz is the tensor's principal value of largest size. A coupling is the size of eQVzz/h, for the isotope's tabulated quadrupole moment Q (Stone, IAEA, INDC(NDS)-0833, 2021).", "The remaining notes are on the crystal's structure and ground state.", "r²SCAN puts the magnetic metals Cr, Fe and Co too low in energy beside many of their compounds, so one that has been made can seem unstable, most of all where that element is among its competing phases."], "caution": "Some of these results are doubtful; see the notes after them.", "structure": {"cell": {"a": 8.037}, "sites": [["Co", "12e", 0.3349, 0, 0], ["Al", "12d", 0.25, 0, 0.5], ["Si", "16f", 0.1608, 0.1608, 0.1608]], "relaxed_in": "r²SCAN", "starting_structure": "a calculated one from the Materials Project"}, "values": {"sites": {"Co": {"Vzz_1e21_V_per_m2": 0.58, "asymmetry": 0.0, "isotope": "59Co", "quadrupole_coupling_size_MHz": 5.88, "highest_NQR_line_MHz": 1.26}, "Al": {"Vzz_1e21_V_per_m2": -5.93, "asymmetry": 0.0, "Vzz_axis": "along ⟨100⟩", "isotope": "27Al", "quadrupole_coupling_size_MHz": 21.0, "highest_NQR_line_MHz": 6.31}, "Si": {"Vzz_1e21_V_per_m2": 2.44, "asymmetry": 0.0}}}, "ground_state": {"method": "r²SCAN", "program": "dft", "energy_above_hull_meV_per_atom": 41, "magnetic_order": "none"}, "notes_on_the_results": {"notes": ["Among the atoms of Al, Vzz lies along 3 different directions.", "By Löwdin's projections, Al's p orbital along the axis of Vzz holds 0.90 electrons, and the two across it 0.58 each on average. These counts move charge from anions to cations, so they compare only between sites with like neighbours, and to about 0.03 electron. In our tests such counts followed large changes of a gradient, but not always those of about 10%.", "At Co and Si, a coarser mesh of k-points may change the gradient by up to a quarter, or by 0.04 × 10²¹ V/m² where it is small."]}, "run_times": {"this_property": ["r²SCAN single point with electric field gradients (20 atoms, 9×9×9 k-mesh): 6 s on 16 vCPUs (AMD EPYC).", "r²SCAN single point with electric field gradients (20 atoms, 7×7×7 k-mesh): 14 s on 4 vCPUs (AMD EPYC).", "r²SCAN single point (20 atoms, 7×7×7 k-mesh): 17 s on 4 vCPUs (AMD EPYC).", "Together these used 3.7 vCPU-minutes."]}}